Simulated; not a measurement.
{"formula": "MnRhIr4", "space_group": "C2/m", "property": "Bader charges", "method": {"name": "r²SCAN, with Bader's analysis of the density", "program": "our DFT code", "known_error": "In our tests on over 100 crystals, our DFT code's and VASP's mean charges of an element differed by 0.01 e in the median, and by about 0.3 e at most, in perchlorates, where our DFT code's match a calculation with all the electrons."}, "notes": ["A Bader charge is not an oxidation state: in a salt it's usually smaller, and in an alloy it also counts how the atoms share the space.", "Our own script averages the atoms' charges, and gives any maximum of the density on a bond between two like atoms of a non-metal or metalloid to those atoms.", "Electrons between the atoms, as in an electride, count as an atom's unless the density has a maximum there.", "The values leave out spin–orbit coupling.", "The remaining notes are on the crystal's structure and ground state.", "r²SCAN can give a metal moments that are too large, or that the real one lacks, and can choose the wrong order."], "caution": "The crystal's structure or ground state is in some doubt; see the notes after the results.", "values": {"mean_charges_e": {"Mn": 0.97, "Rh": -0.02, "Ir": -0.24}, "mean_basin_volumes_Å3": {"Mn": 9.2, "Rh": 13.4, "Ir": 15.3}}, "structure": {"cell": {"a": 4.692, "b": 8.085, "c": 4.685, "beta": 109.5}, "sites": [["Mn", "2a", 0, 0, 0], ["Rh", "2d", 0, 0.5, 0.5], ["Ir", "4g", 0, 0.3326, 0], ["Ir", "4h", 0, 0.1659, 0.5]], "relaxed_in": "r²SCAN", "starting_structure": "a calculated one from the Alexandria database"}, "ground_state": {"method": "r²SCAN", "program": "our DFT code", "energy_above_hull_meV_per_atom": 24, "magnetic_order": "antiferromagnetic"}, "notes_on_the_results": {"notes": ["The remaining notes are on the crystal's structure and ground state.", "A non-collinear magnetic order, of which none was calculated, is likely to be lower.", "In its magnetic order, a distortion shifts atoms by up to 0.02 Å, which is averaged out in the structure that is given."]}, "run_times": {"this_property": ["Our DFT code, r²SCAN single point with Bader charges (24 atoms, 288 k-points, spin-polarised): 1.9 min on 16 vCPUs (AMD EPYC)."]}}